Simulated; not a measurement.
{"formula": "Li3Sc(BO3)2", "space_group": "P2_1/c", "property": "quasiparticle band gap", "method": {"name": "G₀W₀ from r²SCAN, without phonons or spin–orbit coupling", "program": "dft", "known_error": "In our tests on 11 crystals to which it gave over 7 eV, G₀W₀ from r²SCAN missed the measured band gap by 0.45 eV on average and by up to 0.9, and was too wide in all five oxides and too narrow in three of four fluorides."}, "notes": ["Excitons absorb light below this gap: by some tens of meV in a covalent semiconductor, by up to several tenths of an eV in an oxide, and by 1 to 4 eV where molecular ions or separate groups, such as NO₂⁻ or VO₄³⁻, hold them.", "The DFT code gives the quasiparticle levels, and our own scripts extrapolate them in plane waves and k-points and interpolate them onto a denser mesh of k-points.", "Coordinates of k are in the reciprocal axes of the conventional cell."], "caution": "Some of these results are doubtful; see the notes after them.", "structure": {"cell": {"a": 4.764, "b": 5.928, "c": 9.383, "beta": 119.84}, "sites": [["Li", "2a", 0, 0, 0], ["Li", "4e", 0.3128, 0.2509, 0.2965], ["Sc", "2c", 0, 0, 0.5], ["B", "4e", 0.3908, 0.6931, 0.3757], ["O", "4e", 0.1224, 0.7357, 0.3898], ["O", "4e", 0.3072, 0.2477, 0.4966], ["O", "4e", 0.3709, 0.5832, 0.2412]], "relaxed_in": "r²SCAN", "starting_structure": "a measured one from the Crystallography Open Database"}, "values": {"band_gap_eV": 8.4, "gap_type": "indirect, but nearly direct", "valence_top_at": "zone-boundary point k = (0.5, 0, 0)", "conduction_bottom_at": "Γ", "least_direct_gap_eV": 8.45, "least_direct_gap_at": "zone-boundary point k = (0.5, 0, 0)", "numerical_error_eV": 0.08, "quasiparticle_weight_at_valence_top": 0.79, "quasiparticle_weight_at_conduction_bottom": 0.8, "gap_between_the_same_states_in_r²SCAN_eV": 5.28, "gap_between_the_same_states_with_bare_exchange_eV": 18.0}, "ground_state": {"method": "r²SCAN", "program": "dft", "energy_above_hull_meV_per_atom": 0, "band_gap_eV": 5.28, "magnetic_order": "none"}, "notes_on_the_results": {"notes": ["Other k-points, in another valley or along a flat band, lie so near an edge in energy that whether the gap is direct is too close to tell. Taken at face value, the conduction band is 0.05 eV higher at the zone-boundary point k = (0.5, 0, 0) than at Γ.", "On 32 k-points, with the screening and the empty bands cut off at 100 eV, G₀W₀'s gap is an unconverged 8.10 eV. Extrapolating the mesh, from 16 and 32 points, changes that by −0.01 eV. Extrapolating the basis, by runs with harder PAW files and cutoffs of up to 260 eV on a coarser mesh, and by a remainder that is fitted to higher cutoffs in small cells, changes it by +0.31 eV. The numerical error is about ±0.08 eV, mostly from the basis.", "Leaving out phonons usually makes so wide a gap wider than the real one, but G₀W₀ itself can fall short here, and the two errors then partly cancel: against measured gaps with the phonons' narrowing removed, G₀W₀ from r²SCAN was 0.3 eV too narrow in MgO and 0.9 in LiF."]}, "run_times": {"this_property": ["G₀W₀@r²SCAN quasiparticle energies with their ground state, 4 runs (24 atoms): from 10 s (2 k-points, 584 bands, 100 eV screening cutoff) to 59 s (16 k-points, 584 bands, 100 eV screening cutoff) on 4 vCPUs (Intel Xeon), summing to 2.3 min.", "G₀W₀@r²SCAN quasiparticle energies with their ground state, 2 runs (24 atoms): 23 s (2 k-points, 2,250 bands, 260 eV screening cutoff) and 61 s (32 k-points, 584 bands, 100 eV screening cutoff) on 16 vCPUs.", "r²SCAN single point with band energies (24 atoms, 40 k-points, bands at 9 k-points): 14 s on 4 vCPUs (Intel Xeon).", "Together these used 33 vCPU-minutes."]}}